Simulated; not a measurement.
{"subject": "Diffusion of one Hf adatom on Ag(111)", "series": ["Adatoms on Ag(111), in which the adatom changes", "Hf adatoms on metals' close-packed faces, in which the substrate's metal changes"], "substrate": "The cell has Ag₆₄ and one adatom, in 11.53 × 11.53 Å at 60°, and is 22.6 Å high. It was cut from the fcc crystal (a = 4.077 Å in r²SCAN+rVV10), with close-packed rows along x, and its lowest 32 atoms are held. The clean slab was relaxed in each semilocal method, also from one random shake, which found nothing lower by over 0.02 eV. No other reconstruction was tried, whatever the real face does.", "method": {"r²SCAN+rVV10": "Plane-wave PAW in the DFT code, with a cutoff of 450 eV (the middle of a smooth one), 3 × 3 k-points centred on Γ, Gaussian smearing of 0.15 eV extrapolated to zero, and a dipole correction. Spin is collinear, with a free moment. Each site and saddle is converged to 0.03 eV/Å on DFT's own forces, and each saddle's DFT curvature along its path is negative or nearly zero, unless a doubt says otherwise. Forces had an SCF tolerance of 1e-6 eV an atom, which is looser than the default. Each energy had the default, and the program's search for lower electronic states.", "PBEsol": "Converged in the same way at its own lattice constant (-0.6%), with a cutoff of 420 eV. r²SCAN+rVV10's points didn't give its barriers, so it had a search of its own, from those paths.", "RPBE": "Converged in the same way at its own lattice constant (+3.3%), with a cutoff of 420 eV. Its points began at r²SCAN+rVV10's, and it had no search of its own for other sites or paths.", "search": "The learned potential PET-MAD-S v1.6.0, corrected to this case's 19 r²SCAN+rVV10 points, proposed the structures. From 6 unlike places it found 3 sites and traced 2 paths between sites, and 6 exchanges with one surface atom, of which DFT followed the lowest if it came within about 0.6 eV of the hops. Every energy here is DFT's, but which sites a saddle joins, and the stability of each point in other directions, rest on that corrected potential. An exchange that DFT didn't follow can still end far below the adatom's lowest site.", "left_out": "The energies have no zero-point or thermal part, and no spin–orbit coupling. The cell is neutral, and the surface has no defects but those named."}, "known_errors": ["Against 87 measured barriers on flat faces, mostly of metals, r²SCAN+rVV10's median error is 26% (0.08 eV), more often too high than too low, which misses our mark of 20%. Between cases that share an adatom or a substrate and differ by over 0.1 eV, it has the right order in 169 of 186 pairs, with a mean error of 47% of the mean difference. The measurements have errors too, and those of different laboratories sometimes differ severalfold. On the 67 that all three have, the median errors are 25% in r²SCAN+rVV10, 26% in PBEsol and 19% in RPBE.", "Against 26 measured adsorption energies of metal atoms, nearly all on metals, r²SCAN+rVV10's median error is 26% (0.53 eV; always guessing the measured median gives 15%), and it binds too strongly in 21. That misses our mark of 10%.", "A harder search from other starts, begun on another potential, was made for 24 random cases of this sort. It changed none of 31 barriers by over 0.03 eV, and 2 more had a value in only one of the searches. Rearranged structures are only met by chance, and it met one over 0.1 eV below the usual search's lowest in 1 of those cases. In one its lowest site was 1.6 eV (20%) higher.", "In 15 random cases on flat metals, two more layers with a finer k-mesh and more vacuum changed barriers by a mean of 0.01 eV (2% of their mean size) and at most 0.03 eV, and adsorption energies by a mean of 0.04 eV (1% or less of their mean size) and at most 0.14 eV. In 1 case the larger cell gave no barrier. In one more the two cells' lowest sites were unlike structures, 2.8 eV apart.", "In 11 random cases on flat metals, a wider cell changed barriers by a mean of 0.01 eV (3% of their mean size) and at most 0.07 eV, and adsorption energies by a mean of 0.04 eV (1% of their mean size) and at most 0.11 eV. In one more the two cells' lowest sites were unlike structures, 1.1 eV apart."], "meanings": "An adsorption energy is from the clean slab and the free atom, and is negative where the atom binds. A barrier for hopping is the highest saddle on the lowest route that was found from the adatom's lowest site to a copy of it, less that site's energy. A structure counts as rearranged, and not as a site, if an atom of the slab has left its place, or if the adatom lies over 2 Å below where it would touch the slab from above (by covalent radii).", "energies_eV": {"barrier for hopping, in the easiest direction": {"r²SCAN+rVV10": 0.011, "PBEsol": 0.041, "RPBE": 0.031}, "adsorption energy": {"r²SCAN+rVV10": -3.046, "PBEsol": -3.616, "RPBE": -2.313}}, "agreement_between_methods": ["The barrier for hopping spans 0.030 eV among these 3 methods, or 108% of their mean size.", "The adsorption energy spans 1.303 eV among these 3 methods, or 44% of their mean size.", "They agree on the sign of each energy that more than one of them gives."], "rates_per_second": {"about": "At 25, 100, 250 and 400 °C, for crossing one copy of that saddle from the site that its barrier counts from, by transition-state theory with no tunnelling or recrossing. The prefactors haven't been checked against measurements, and an error of 0.1 eV in a barrier changes a rate 49-fold at 25 °C and 5.6-fold at 400 °C.", "hopping, in the easiest direction": {"prefactor": "6.2e12, 7.8e12, 1.1e13, 1.4e13 (assumed to be kT/h, so these rates may be tenfold off or more)", "note": "The barrier is under 3 kT from 25 °C in r²SCAN+rVV10, PBEsol and RPBE. The motion is then no longer by separate hops, and the rate is only a scale.", "r²SCAN+rVV10": "4.0e12, 5.5e12, 8.5e12, 1.2e13", "PBEsol": "1.3e12, 2.2e12, 4.4e12, 6.9e12", "RPBE": "1.9e12, 3.0e12, 5.5e12, 8.2e12", "fastest_over_slowest": "3.2, 2.5, 1.9, 1.7"}}, "routes_in_r²SCAN+rVV10": {"barrier for hopping, in the easiest direction": "Routes of this height span the whole plane. On the corrected potential one of them has 4 moves, of 0.9, 0.8, 0.8 and 0.9 Å, and advances by (2.9, 0.0) Å."}, "sites_and_saddles_in_r²SCAN+rVV10": {"lowest site": {"place": "an hcp hollow (above an atom of the second layer)", "nearest_neighbours_A": "2 Ag at 2.69, 1 Ag at 2.70", "height_over_the_clean_slab's_outermost_atom_A": 1.98, "most_displaced_atom_of_the_slab": "Ag, by 0.12 Å", "adatom's_Bader_charge_e": 0.95, "adatom's_Hirshfeld_moment_muB": 1.31, "cell's_moment_muB": 2.04, "change_in_the_work_function_eV": -0.78, "atoms_around_the_adatom_A": "Hf 0.00 0.00 0.00; Ag 0.00 -1.75 -2.04; Ag 1.52 0.90 -2.03; Ag -1.53 0.90 -2.03; Ag 2.86 -1.64 -1.95; Ag -2.86 -1.64 -1.95; Ag 0.00 3.32 -1.95"}, "saddle of the hop": {"energy_over_the_lowest_site_eV": 0.011, "place": "0.3 Å from an fcc hollow (above no atom of the second layer)", "nearest_neighbours_A": "2 Ag at 2.66, 1 Ag at 2.78", "height_over_the_clean_slab's_outermost_atom_A": 1.98, "most_displaced_atom_of_the_slab": "Ag, by 0.16 Å", "adatom's_Bader_charge_e": 0.95, "adatom's_Hirshfeld_moment_muB": 1.33, "cell's_moment_muB": 2.03, "change_in_the_work_function_eV": -0.78, "adatom's_rough_share_of_the_motion_along_the_path": 0.73, "atoms_around_the_adatom_A": "Hf 0.00 0.00 0.00; Ag -1.56 -0.56 -2.08; Ag 1.57 -0.56 -2.08; Ag 0.00 1.98 -1.95; Ag 0.00 -2.95 -1.87; Ag -2.87 1.97 -1.95; Ag 2.88 1.97 -1.95"}, "other site 1": {"energy_over_the_lowest_site_eV": 0.004, "place": "a bridge", "nearest_neighbours_A": "2 Ag at 2.64, 1 Ag at 2.99, 1 Ag at 3.03", "height_over_the_clean_slab's_outermost_atom_A": 1.95, "most_displaced_atom_of_the_slab": "Ag, by 0.22 Å", "adatom's_Bader_charge_e": 0.97, "adatom's_Hirshfeld_moment_muB": 1.3, "cell's_moment_muB": 2.02, "change_in_the_work_function_eV": -0.77, "atoms_around_the_adatom_A": "Hf 0.00 0.00 0.00; Ag 1.61 -0.03 -2.09; Ag -1.61 -0.03 -2.09; Ag 0.00 2.37 -1.82; Ag 0.00 -2.44 -1.80; Ag -2.89 2.48 -1.93; Ag 2.89 2.48 -1.93; Ag 2.90 -2.55 -1.94; Ag -2.90 -2.55 -1.94"}, "other site 2": {"energy_over_the_lowest_site_eV": 0.005, "place": "an fcc hollow (above no atom of the second layer)", "nearest_neighbours_A": "3 Ag at 2.70", "height_over_the_clean_slab's_outermost_atom_A": 1.99, "most_displaced_atom_of_the_slab": "Ag, by 0.11 Å", "adatom's_Bader_charge_e": 0.94, "adatom's_Hirshfeld_moment_muB": 1.33, "cell's_moment_muB": 2.03, "change_in_the_work_function_eV": -0.78, "atoms_around_the_adatom_A": "Hf 0.00 0.00 0.00; Ag 1.52 -0.87 -2.05; Ag -1.52 -0.87 -2.05; Ag 0.00 1.76 -2.05; Ag 0.00 -3.29 -1.94; Ag 2.86 1.66 -1.94; Ag -2.87 1.66 -1.95"}}, "in_the_other_searches": {"PBEsol": {"lowest site": {"place": "an hcp hollow (above an atom of the second layer)", "nearest_neighbours_A": "3 Ag at 2.61", "size_of_the_adatom's_moment_muB": 0.0}, "saddle of the easiest hop": {"place": "0.4 Å from an fcc hollow (above no atom of the second layer)", "nearest_neighbours_A": "2 Ag at 2.59, 1 Ag at 2.72", "size_of_the_adatom's_moment_muB": 0.37}}}, "clean_surface": {"work_function_eV": {"r²SCAN+rVV10": 4.53, "PBEsol": 4.61, "RPBE": 4.25}, "top_layer's_d_band_centre_from_the_Fermi_level_eV": {"r²SCAN+rVV10": {"Ag": -4.45}}}, "free_atom": {"moment_muB": {"r²SCAN+rVV10": 2.0, "PBEsol": 2.0, "RPBE": 2.0}}, "notes_on_the_results": {"doubts": ["The methods give the adatom unlike spins at its lowest site, with 1.3 μB in r²SCAN+rVV10, 0.0 μB in PBEsol and 0.9 μB in RPBE."]}, "run_times": ["r²SCAN+rVV10 relaxation of a bulk metal in the DFT code (1 atoms): 8 s on 8 vCPUs (AMD EPYC).", "r²SCAN+rVV10 relaxation of a clean slab (64 atoms): 305 s on 16 vCPUs (AMD EPYC).", "search for sites and paths on the learned potential PET-MAD-S v1.6.0 (65 atoms): 175 s on 8 vCPUs (AMD EPYC).", "r²SCAN+rVV10 single points that steer the search in the DFT code, 5 runs (65 atoms): 117 to 714 s each on 16 vCPUs (AMD EPYC, Intel Xeon).", "search for sites and paths on the learned potential PET-MAD-S v1.6.0, corrected to the DFT points so far, 6 runs (65 atoms): 243 to 643 s each on 8 vCPUs (AMD EPYC, Intel Xeon).", "r²SCAN+rVV10 points that settle a minimum, and its search for lower states, in the DFT code, 3 runs (65 atoms): 380 to 1,502 s each on 16 vCPUs (AMD EPYC, Intel Xeon).", "r²SCAN+rVV10 points that settle a saddle, and its search for lower states, in the DFT code, 2 runs (65 atoms): 625 to 1,703 s each on 16 vCPUs (AMD EPYC, Intel Xeon).", "r²SCAN+rVV10 single point of a clean slab, with the search for lower states, in the DFT code (64 atoms): 282 s on 16 vCPUs (AMD EPYC).", "r²SCAN+rVV10 states of a free atom in the DFT code (1 atoms): 61 s on 8 vCPUs (AMD EPYC).", "r²SCAN+rVV10 single points for the adatom's vibrations in the DFT code, 2 runs (65 atoms): 648 to 1,455 s each on 16 vCPUs (Intel Xeon).", "PBEsol relaxation of a bulk metal in the DFT code (1 atoms): 8 s on 8 vCPUs (AMD EPYC).", "PBEsol relaxation of a clean slab, 2 runs (64 atoms): 17 to 150 s each on 16 vCPUs (AMD EPYC).", "PBEsol single point of a clean slab, with the search for lower states, in the DFT code (64 atoms): 175 s on 16 vCPUs (AMD EPYC).", "PBEsol states of a free atom in the DFT code (1 atoms): 22 s on 8 vCPUs (AMD EPYC).", "PBEsol points that settle a minimum, and its search for lower states, in the DFT code, 3 runs (65 atoms): 325 to 1,497 s each on 16 vCPUs (AMD EPYC, Intel Xeon).", "PBEsol points that settle a saddle, and its search for lower states, in the DFT code, 2 runs (65 atoms): 278 to 552 s each on 16 vCPUs (AMD EPYC, Intel Xeon).", "PBEsol single points that steer the search in the DFT code, 2 runs (65 atoms): 165 to 237 s each on 16 vCPUs (Intel Xeon).", "RPBE relaxation of a bulk metal in the DFT code (1 atoms): 8 s on 8 vCPUs (AMD EPYC).", "RPBE relaxation of a clean slab, 2 runs (64 atoms): 17 to 169 s each on 16 vCPUs (AMD EPYC).", "RPBE single point of a clean slab, with the search for lower states, in the DFT code (64 atoms): 179 s on 16 vCPUs (AMD EPYC).", "RPBE states of a free atom in the DFT code (1 atoms): 27 s on 8 vCPUs (AMD EPYC).", "RPBE points that settle a minimum, and its search for lower states, in the DFT code, 3 runs (65 atoms): 314 to 643 s each on 16 vCPUs (AMD EPYC, Intel Xeon).", "RPBE points that settle a saddle, and its search for lower states, in the DFT code, 2 runs (65 atoms): 383 to 1,162 s each on 16 vCPUs (AMD EPYC, Intel Xeon)."]}